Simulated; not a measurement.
{"material": "amorphous Y₀.₆Ga₀.₄O₀.₉₁N₀.₃₉ on 4H-SiC", "family": "amorphous insulators on GaN and silicon carbide", "design": {"channel": "4H-SiC", "host": "Y", "guest": "Ga", "share": 0.4, "nitrogen": 0.3}, "what": "one periodic stack of amorphous Y₀.₆Ga₀.₄O₀.₉₁N₀.₃₉ and 4H-SiC(0001), with two interfaces", "formula": "Ga18Y27C120H24N21O48Si120", "method": "Quenched from the melt with the learned potential PET-MAD, and partly relaxed in r²SCAN with the channel's inner planes held. The barriers use this stack's line-up, HSE06 edges for the channel, and dielectric-dependent PBE0 edges for the vibrating glass. The channel is two mirrored halves, whose backs are capped with hydrogen and face each other across a gap.", "check_against_measurements": {"summary": "Barriers for holes were compared with 18 photoemission values from three groups, mostly of simple oxides on GaN. A change of insulator within one group's values was 0.63 eV off, against 1.03 eV for predicting no change, but among the metal oxides alone it was hardly better than predicting no change. Barriers for electrons failed the same check (1.6 eV off, no better than no change), and oxynitrides, the interface's own dipole and the other properties are unchecked.", "properties": {"barrier for holes": {"bar": "missed, with an error in a change of 0.63 eV, where 0.5 was allowed and predicting no change gives 1.03", "least_change_taken_as_resolved": "0.65 eV"}}, "failed": {"barrier for electrons": "an error in a change of 1.63 eV, against a bar of 0.50 and 1.60 for predicting no change"}}, "known_limit": "Against 12 measured cases on GaN and SiC, ten of this method's conduction edges were within about 0.8 eV, as often high as low. MgO's was about 3 eV too low, and that of an oxide of Al and Ti 1.5 eV too high. So a change in the barrier for electrons between insulators was no better than predicting none.", "caveats": ["By our own rule, a cell is partly crystallised if its cations' strongest Bragg peak is over half a perfect crystal's. Glassy ones have 0.15 to 0.4 of it, and some lie between.", "The hybrid's gaps of these glasses can miss those of real films by about 2 eV either way. Silica's is 9.9 eV against a measured 8.9 (Afanas'ev and Stesmans, 2000), and MgO's barriers on GaN are 2.3 eV for holes and 0.1 for electrons, against a measured 1.2 and 2.8 (Supardan and colleagues, 2019)."], "quench_ps": 13.8, "partly_crystallised": false, "strongest_bragg_peak_of_the_cations": 0.232, "barriers_ev": {"electrons": -0.069, "holes": 0.742}, "r2scan_gap_at_one_k_point_ev": 0.007, "largest_force_left_ev_angstrom": 0.151, "structure_from_learned_potential": {"lattice_angstrom": [[9.228, 5.328, 0.0], [-9.228, 5.328, 0.0], [0.0, 0.0, 46.191]], "sites_fractional": [["Si", 0.9997, 0.5033, 0.5935], ["Si", 0.163, 0.8365, 0.5966], ["Si", 0.0034, 0.0079, 0.5929], ["Si", 0.1709, 0.3398, 0.5937], ["Si", 0.3327, 0.6703, 0.5941], ["Si", 0.3401, 0.1767, 0.5936], ["Si", 0.5006, 0.5069, 0.5902], ["Si", 0.6752, 0.8357, 0.5942], ["Si", 0.497, 0.9991, 0.5945], ["Si", 0.6667, 0.3352, 0.5948], ["Si", 0.8301, 0.6647, 0.5919], ["Si", 0.8339, 0.1699, 0.5954], ["C", 0.1663, 0.6716, 0.5808], ["C", 0.3311, 0.0019, 0.5808], ["C", 0.1703, 0.1721, 0.5794], ["C", 0.3327, 0.5055, 0.5787], ["C", 0.5035, 0.8346, 0.5808], ["C", 0.5042, 0.3389, 0.579], ["C", 0.6691, 0.6705, 0.578], ["C", 0.8359, 0.0058, 0.5802], ["C", 0.6664, 0.1681, 0.581], ["C", 0.8328, 0.4993, 0.5794], ["C", 0.9984, 0.836, 0.5803], ["C", 0.9999, 0.3359, 0.5805], ["Si", 0.1667, 0.668, 0.5395], ["Si", 0.3323, 0.9998, 0.5397], ["Si", 0.1673, 0.1675, 0.5389], ["Si", 0.3327, 0.501, 0.5385], ["Si", 0.5007, 0.8334, 0.5396], ["Si", 0.5009, 0.3336, 0.5387], ["Si", 0.6673, 0.6677, 0.5381], ["Si", 0.8335, 0.0012, 0.5392], ["Si", 0.6667, 0.167, 0.5397], ["Si", 0.8329, 0.4992, 0.5388], ["Si", 0.0003, 0.834, 0.5393], ["Si", 0.9995, 0.3334, 0.5394], ["C", 0.1667, 0.5, 0.5253], ["C", 0.3333, 0.8333, 0.5253], ["C", 0.1667, 1.0, 0.5253], ["C", 0.3333, 0.3333, 0.5253], ["C", 0.5, 0.6667, 0.5253], ["C", 0.5, 0.1667, 0.5253], ["C", 0.6667, 0.5, 0.5253], ["C", 0.8333, 0.8333, 0.5253], ["C", 0.6667, 1.0, 0.5253], ["C", 0.8333, 0.3333, 0.5253], ["C", 0.0, 0.6667, 0.5253], ["C", 0.0, 0.1667, 0.5253], ["Si", 0.1667, 0.5, 0.4843], ["Si", 0.3333, 0.8333, 0.4843], ["Si", 0.1667, 1.0, 0.4843], ["Si", 0.3333, 0.3333, 0.4843], ["Si", 0.5, 0.6667, 0.4843], ["Si", 0.5, 0.1667, 0.4843], ["Si", 0.6667, 0.5, 0.4843], ["Si", 0.8333, 0.8333, 0.4843], ["Si", 0.6667, 1.0, 0.4843], ["Si", 0.8333, 0.3333, 0.4843], ["Si", 0.0, 0.6667, 0.4843], ["Si", 0.0, 0.1667, 0.4843], ["C", 0.1667, 0.6667, 0.4706], ["C", 0.3333, 0.0, 0.4706], ["C", 0.1667, 0.1667, 0.4706], ["C", 0.3333, 0.5, 0.4706], ["C", 0.5, 0.8333, 0.4706], ["C", 0.5, 0.3333, 0.4706], ["C", 0.6667, 0.6667, 0.4706], ["C", 0.8333, 0.0, 0.4706], ["C", 0.6667, 0.1667, 0.4706], ["C", 0.8333, 0.5, 0.4706], ["C", 0.0, 0.8333, 0.4706], ["C", 0.0, 0.3333, 0.4706], ["Si", 0.1667, 0.6667, 0.4297], ["Si", 0.3333, 0.0, 0.4297], ["Si", 0.1667, 0.1667, 0.4297], ["Si", 0.3333, 0.5, 0.4297], ["Si", 0.5, 0.8333, 0.4297], ["Si", 0.5, 0.3333, 0.4297], ["Si", 0.6667, 0.6667, 0.4297], ["Si", 0.8333, 0.0, 0.4297], ["Si", 0.6667, 0.1667, 0.4297], ["Si", 0.8333, 0.5, 0.4297], ["Si", 0.0, 0.8333, 0.4297], ["Si", 0.0, 0.3333, 0.4297], ["C", 1.0, 0.5, 0.4162], ["C", 0.1667, 0.8333, 0.4162], ["C", 0.0, 0.0, 0.4162], ["C", 0.1667, 0.3333, 0.4162], ["C", 0.3333, 0.6667, 0.4162], ["C", 0.3333, 0.1667, 0.4162], ["C", 0.5, 0.5, 0.4162], ["C", 0.6667, 0.8333, 0.4162], ["C", 0.5, 1.0, 0.4162], ["C", 0.6667, 0.3333, 0.4162], ["C", 0.8333, 0.6667, 0.4162], ["C", 0.8333, 0.1667, 0.4162], ["Si", 1.0, 0.5, 0.3752], ["Si", 0.1667, 0.8333, 0.3752], ["Si", 0.0, 0.0, 0.3752], ["Si", 0.1667, 0.3333, 0.3752], ["Si", 0.3333, 0.6667, 0.3752], ["Si", 0.3333, 0.1667, 0.3752], ["Si", 0.5, 0.5, 0.3752], ["Si", 0.6667, 0.8333, 0.3752], ["Si", 0.5, 1.0, 0.3752], ["Si", 0.6667, 0.3333, 0.3752], ["Si", 0.8333, 0.6667, 0.3752], ["Si", 0.8333, 0.1667, 0.3752], ["C", 0.1667, 0.6667, 0.3616], ["C", 0.3333, 0.0, 0.3616], ["C", 0.1667, 0.1667, 0.3616], ["C", 0.3333, 0.5, 0.3616], ["C", 0.5, 0.8333, 0.3616], ["C", 0.5, 0.3333, 0.3616], ["C", 0.6667, 0.6667, 0.3616], ["C", 0.8333, 0.0, 0.3616], ["C", 0.6667, 0.1667, 0.3616], ["C", 0.8333, 0.5, 0.3616], ["C", 0.0, 0.8333, 0.3616], ["C", 0.0, 0.3333, 0.3616], ["H", 0.1667, 0.6667, 0.3384], ["H", 0.3333, 0.0, 0.3384], ["H", 0.1667, 0.1667, 0.3384], ["H", 0.3333, 0.5, 0.3384], ["H", 0.5, 0.8333, 0.3384], ["H", 0.5, 0.3333, 0.3384], ["H", 0.6667, 0.6667, 0.3384], ["H", 0.8333, 0.0, 0.3384], ["H", 0.6667, 0.1667, 0.3384], ["H", 0.8333, 0.5, 0.3384], ["H", 0.0, 0.8333, 0.3384], ["H", 0.0, 0.3333, 0.3384], ["Si", 0.002, 0.5035, 0.0001], ["Si", 0.167, 0.841, 0.9984], ["Si", 0.9911, 0.9943, 0.9998], ["Si", 0.1627, 0.3327, 0.0004], ["Si", 0.3325, 0.6719, 0.998], ["Si", 0.3344, 0.1715, 0.9953], ["Si", 0.5026, 0.5024, 0.0006], ["Si", 0.664, 0.8341, 0.0027], ["Si", 0.5004, 0.0005, 0.9994], ["Si", 0.6658, 0.3291, 0.0016], ["Si", 0.8345, 0.6674, 0.0], ["Si", 0.8316, 0.1662, 0.0012], ["C", 0.1669, 0.6705, 0.0131], ["C", 0.3362, 0.0071, 0.0122], ["C", 0.1642, 0.1647, 0.0117], ["C", 0.3328, 0.5018, 0.0122], ["C", 0.4968, 0.8335, 0.0141], ["C", 0.4989, 0.3335, 0.0132], ["C", 0.6668, 0.6671, 0.0145], ["C", 0.8315, 0.0008, 0.0149], ["C", 0.6655, 0.1648, 0.0146], ["C", 0.8332, 0.4994, 0.0135], ["C", 0.9979, 0.8335, 0.0141], ["C", 0.9994, 0.3353, 0.0142], ["Si", 0.167, 0.6677, 0.0539], ["Si", 0.3339, 0.0021, 0.0534], ["Si", 0.1667, 0.1657, 0.0536], ["Si", 0.3333, 0.5007, 0.054], ["Si", 0.4986, 0.8332, 0.0546], ["Si", 0.499, 0.3325, 0.0542], ["Si", 0.6668, 0.6664, 0.0549], ["Si", 0.8335, 0.0002, 0.0551], ["Si", 0.666, 0.166, 0.0549], ["Si", 0.8337, 0.5003, 0.0544], ["Si", 0.9998, 0.8334, 0.0544], ["Si", 0.0001, 0.3339, 0.0547], ["C", 0.1667, 0.5, 0.068], ["C", 0.3333, 0.8333, 0.068], ["C", 0.1667, 1.0, 0.068], ["C", 0.3333, 0.3333, 0.068], ["C", 0.5, 0.6667, 0.068], ["C", 0.5, 0.1667, 0.068], ["C", 0.6667, 0.5, 0.068], ["C", 0.8333, 0.8333, 0.068], ["C", 0.6667, 1.0, 0.068], ["C", 0.8333, 0.3333, 0.068], ["C", 0.0, 0.6667, 0.068], ["C", 0.0, 0.1667, 0.068], ["Si", 0.1667, 0.5, 0.109], ["Si", 0.3333, 0.8333, 0.109], ["Si", 0.1667, 1.0, 0.109], ["Si", 0.3333, 0.3333, 0.109], ["Si", 0.5, 0.6667, 0.109], ["Si", 0.5, 0.1667, 0.109], ["Si", 0.6667, 0.5, 0.109], ["Si", 0.8333, 0.8333, 0.109], ["Si", 0.6667, 1.0, 0.109], ["Si", 0.8333, 0.3333, 0.109], ["Si", 0.0, 0.6667, 0.109], ["Si", 0.0, 0.1667, 0.109], ["C", 0.1667, 0.6667, 0.1227], ["C", 0.3333, 0.0, 0.1227], ["C", 0.1667, 0.1667, 0.1227], ["C", 0.3333, 0.5, 0.1227], ["C", 0.5, 0.8333, 0.1227], ["C", 0.5, 0.3333, 0.1227], ["C", 0.6667, 0.6667, 0.1227], ["C", 0.8333, 0.0, 0.1227], ["C", 0.6667, 0.1667, 0.1227], ["C", 0.8333, 0.5, 0.1227], ["C", 0.0, 0.8333, 0.1227], ["C", 0.0, 0.3333, 0.1227], ["Si", 0.1667, 0.6667, 0.1635], ["Si", 0.3333, 0.0, 0.1635], ["Si", 0.1667, 0.1667, 0.1635], ["Si", 0.3333, 0.5, 0.1635], ["Si", 0.5, 0.8333, 0.1635], ["Si", 0.5, 0.3333, 0.1635], ["Si", 0.6667, 0.6667, 0.1635], ["Si", 0.8333, 0.0, 0.1635], ["Si", 0.6667, 0.1667, 0.1635], ["Si", 0.8333, 0.5, 0.1635], ["Si", 0.0, 0.8333, 0.1635], ["Si", 0.0, 0.3333, 0.1635], ["C", 1.0, 0.5, 0.177], ["C", 0.1667, 0.8333, 0.177], ["C", 0.0, 0.0, 0.177], ["C", 0.1667, 0.3333, 0.177], ["C", 0.3333, 0.6667, 0.177], ["C", 0.3333, 0.1667, 0.177], ["C", 0.5, 0.5, 0.177], ["C", 0.6667, 0.8333, 0.177], ["C", 0.5, 1.0, 0.177], ["C", 0.6667, 0.3333, 0.177], ["C", 0.8333, 0.6667, 0.177], ["C", 0.8333, 0.1667, 0.177], ["Si", 1.0, 0.5, 0.218], ["Si", 0.1667, 0.8333, 0.218], ["Si", 0.0, 0.0, 0.218], ["Si", 0.1667, 0.3333, 0.218], ["Si", 0.3333, 0.6667, 0.218], ["Si", 0.3333, 0.1667, 0.218], ["Si", 0.5, 0.5, 0.218], ["Si", 0.6667, 0.8333, 0.218], ["Si", 0.5, 1.0, 0.218], ["Si", 0.6667, 0.3333, 0.218], ["Si", 0.8333, 0.6667, 0.218], ["Si", 0.8333, 0.1667, 0.218], ["C", 0.1667, 0.6667, 0.2317], ["C", 0.3333, 0.0, 0.2317], ["C", 0.1667, 0.1667, 0.2317], ["C", 0.3333, 0.5, 0.2317], ["C", 0.5, 0.8333, 0.2317], ["C", 0.5, 0.3333, 0.2317], ["C", 0.6667, 0.6667, 0.2317], ["C", 0.8333, 0.0, 0.2317], ["C", 0.6667, 0.1667, 0.2317], ["C", 0.8333, 0.5, 0.2317], ["C", 0.0, 0.8333, 0.2317], ["C", 0.0, 0.3333, 0.2317], ["H", 0.1667, 0.6667, 0.2549], ["H", 0.3333, 0.0, 0.2549], ["H", 0.1667, 0.1667, 0.2549], ["H", 0.3333, 0.5, 0.2549], ["H", 0.5, 0.8333, 0.2549], ["H", 0.5, 0.3333, 0.2549], ["H", 0.6667, 0.6667, 0.2549], ["H", 0.8333, 0.0, 0.2549], ["H", 0.6667, 0.1667, 0.2549], ["H", 0.8333, 0.5, 0.2549], ["H", 0.0, 0.8333, 0.2549], ["H", 0.0, 0.3333, 0.2549], ["N", 0.1653, 0.8588, 0.963], ["Ga", 0.5377, 0.4805, 0.7789], ["Y", 0.025, 0.1684, 0.7498], ["O", 0.1532, 0.3332, 0.9643], ["Y", 0.2149, 0.198, 0.8573], ["O", 0.4351, 0.2713, 0.7289], ["Ga", 0.8838, 0.1256, 0.8948], ["N", 0.6854, 0.9386, 0.7468], ["O", 0.014, 0.0205, 0.6288], ["O", 0.1106, 0.0261, 0.7527], ["N", 0.3388, 0.4754, 0.9116], ["O", 0.327, 0.6704, 0.6298], ["O", 0.6633, 0.8343, 0.9677], ["Ga", 0.5076, 0.3684, 0.6457], ["Y", 0.5412, 0.1506, 0.9301], ["O", 0.8018, 0.0205, 0.8572], ["N", 0.6641, 0.3385, 0.6331], ["N", 0.0393, 0.0833, 0.8962], ["Ga", 0.9785, 0.3237, 0.9472], ["N", 0.1653, 0.5258, 0.7913], ["O", 0.3097, 0.8956, 0.78], ["Y", 0.2524, 0.0346, 0.7164], ["N", 0.6528, 0.6074, 0.7476], ["Ga", 0.6811, 0.4894, 0.9489], ["O", 0.6581, 0.4454, 0.8012], ["N", 0.6221, 0.0424, 0.8098], ["O", 0.2952, 0.1813, 0.8136], ["O", 0.8199, 0.6479, 0.6272], ["Y", 0.9102, 0.8238, 0.6582], ["Y", 0.9053, 0.4098, 0.7841], ["O", 0.9935, 0.5126, 0.6292], ["O", 0.9238, 0.6295, 0.6785], ["Ga", 0.3296, 0.365, 0.9436], ["O", 0.0617, 0.8198, 0.9042], ["O", 0.773, 0.6106, 0.863], ["O", 0.3903, 0.07, 0.8631], ["O", 0.6981, 0.8256, 0.6287], ["Y", 0.5622, 0.5361, 0.8886], ["O", 0.8505, 0.8292, 0.7046], ["Ga", 0.586, 0.2375, 0.7224], ["O", 0.1323, 0.0475, 0.6797], ["N", 0.0512, 0.8743, 0.8379], ["Ga", 0.7946, 0.8027, 0.9454], ["O", 0.4721, 0.0599, 0.703], ["O", 0.5169, 0.0051, 0.9642], ["O", 0.9393, 0.5074, 0.8303], ["O", 0.1192, 0.5945, 0.8851], ["O", 0.8357, 0.1687, 0.6315], ["O", 0.3369, 0.6867, 0.9628], ["Ga", 0.8285, 0.4946, 0.6493], ["Y", 0.5067, 0.6835, 0.6568], ["Y", 0.1623, 0.7053, 0.9342], ["Y", 0.8519, 0.4563, 0.8766], ["Y", 0.4572, 0.8461, 0.7171], ["N", 0.7223, 0.2567, 0.7506], ["Y", 0.164, 0.5506, 0.8379], ["O", 0.3729, 0.8828, 0.9097], ["Y", 0.4517, 0.4831, 0.7177], ["N", 0.3531, 0.1971, 0.6305], ["Y", 0.5209, 0.2603, 0.8311], ["O", 0.6638, 0.322, 0.9658], ["O", 0.0088, 0.4982, 0.9641], ["O", 0.8351, 0.1722, 0.9662], ["Ga", 0.1594, 0.4296, 0.8952], ["O", 0.4427, 0.3642, 0.8588], ["O", 0.1747, 0.3472, 0.6282], ["N", 0.7369, 0.8142, 0.8045], ["Y", 0.8658, 0.6522, 0.7252], ["Ga", 0.3074, 0.4969, 0.7747], ["O", 0.4913, 0.991, 0.6292], ["Y", 0.1697, 0.9754, 0.7957], ["Ga", 0.8707, 0.3101, 0.7149], ["Y", 0.0268, 0.2146, 0.6598], ["O", 0.1546, 0.3653, 0.8568], ["O", 0.7291, 0.3201, 0.6921], ["Ga", 0.6864, 0.7837, 0.7652], ["O", 0.9611, 0.9756, 0.9644], ["N", 0.343, 0.621, 0.6954], ["Ga", 0.2117, 0.0299, 0.6452], ["O", 0.5098, 0.499, 0.9644], ["N", 0.0084, 0.4763, 0.7357], ["Y", 0.1332, 0.0087, 0.9343], ["N", 0.9192, 0.1589, 0.7072], ["O", 0.6851, 0.2563, 0.8609], ["N", 0.339, 0.1938, 0.9568], ["N", 0.8266, 0.6618, 0.963], ["Y", 0.4447, 0.822, 0.7998], ["O", 0.0512, 0.4187, 0.6791], ["O", 0.5464, 0.491, 0.6774], ["Y", 0.1672, 0.6905, 0.7566], ["Y", 0.898, 0.8571, 0.877], ["Y", 0.5792, 0.0219, 0.8628], ["Ga", 0.7727, 0.9585, 0.7081], ["Y", 0.1603, 0.6569, 0.6624], ["O", 0.2247, 0.3771, 0.7388], ["Y", 0.2172, 0.8507, 0.869], ["O", 0.4993, 0.5151, 0.6251], ["O", 0.6463, 0.4093, 0.9129], ["O", 0.4045, 0.6908, 0.7577], ["Y", 0.5289, 0.8287, 0.931], ["Y", 0.8522, 0.6703, 0.8169], ["O", 0.8996, 0.1741, 0.7884], ["Ga", 0.7841, 0.006, 0.8166], ["O", 0.2059, 0.8067, 0.7145], ["O", 0.361, 0.7802, 0.8434], ["N", 0.6985, 0.7684, 0.9102], ["N", 0.9597, 0.324, 0.9074], ["Ga", 0.165, 0.485, 0.7125], ["N", 0.1473, 0.8393, 0.6344], ["O", 0.9621, 0.6705, 0.7726], ["Ga", 0.6971, 0.0931, 0.7704], ["N", 0.618, 0.9011, 0.6826], ["O", 0.6752, 0.0558, 0.9077], ["Y", 0.6373, 0.1089, 0.6618]]}, "structure_after_r2scan": {"lattice_angstrom": [[9.228, 5.328, 0.0], [-9.228, 5.328, 0.0], [0.0, 0.0, 46.191]], "sites_fractional": [["Si", 0.9995, 0.4987, 0.5927], ["Si", 0.1624, 0.8275, 0.5958], ["Si", 0.9989, 0.9994, 0.5943], ["Si", 0.1702, 0.3366, 0.5932], ["Si", 0.3335, 0.666, 0.5943], ["Si", 0.3344, 0.1714, 0.5937], ["Si", 0.5001, 0.5013, 0.5902], ["Si", 0.6661, 0.8346, 0.5934], ["Si", 0.4941, 0.9983, 0.5946], ["Si", 0.667, 0.3322, 0.5943], ["Si", 0.8302, 0.665, 0.593], ["Si", 0.8344, 0.1651, 0.5949], ["C", 0.1662, 0.6648, 0.5801], ["C", 0.3284, 0.9978, 0.5806], ["C", 0.1647, 0.1658, 0.5798], ["C", 0.333, 0.5016, 0.5786], ["C", 0.4974, 0.8338, 0.5802], ["C", 0.5008, 0.3327, 0.5788], ["C", 0.667, 0.6682, 0.5787], ["C", 0.8334, 0.0001, 0.5799], ["C", 0.6651, 0.1634, 0.5812], ["C", 0.8321, 0.4984, 0.5795], ["C", 0.9981, 0.8318, 0.5805], ["C", 0.9984, 0.3314, 0.58], ["Si", 0.1671, 0.667, 0.5393], ["Si", 0.3323, 0.9996, 0.5395], ["Si", 0.1666, 0.1665, 0.5391], ["Si", 0.3331, 0.5008, 0.5385], ["Si", 0.4996, 0.8338, 0.5393], ["Si", 0.5005, 0.333, 0.5386], ["Si", 0.6675, 0.6677, 0.5385], ["Si", 0.8338, 0.0005, 0.5392], ["Si", 0.6666, 0.1661, 0.5396], ["Si", 0.833, 0.4998, 0.5389], ["Si", 0.0002, 0.8335, 0.5394], ["Si", 0.9998, 0.3328, 0.5391], ["C", 0.1667, 0.5, 0.5253], ["C", 0.3333, 0.8333, 0.5253], ["C", 0.1667, 1.0, 0.5253], ["C", 0.3333, 0.3333, 0.5253], ["C", 0.5, 0.6667, 0.5253], ["C", 0.5, 0.1667, 0.5253], ["C", 0.6667, 0.5, 0.5253], ["C", 0.8333, 0.8333, 0.5253], ["C", 0.6667, 1.0, 0.5253], ["C", 0.8333, 0.3333, 0.5253], ["C", 0.0, 0.6667, 0.5253], ["C", 0.0, 0.1667, 0.5253], ["Si", 0.1667, 0.5, 0.4843], ["Si", 0.3333, 0.8333, 0.4843], ["Si", 0.1667, 1.0, 0.4843], ["Si", 0.3333, 0.3333, 0.4843], ["Si", 0.5, 0.6667, 0.4843], ["Si", 0.5, 0.1667, 0.4843], ["Si", 0.6667, 0.5, 0.4843], ["Si", 0.8333, 0.8333, 0.4843], ["Si", 0.6667, 1.0, 0.4843], ["Si", 0.8333, 0.3333, 0.4843], ["Si", 0.0, 0.6667, 0.4843], ["Si", 0.0, 0.1667, 0.4843], ["C", 0.1667, 0.6667, 0.4706], ["C", 0.3333, 0.0, 0.4706], ["C", 0.1667, 0.1667, 0.4706], ["C", 0.3333, 0.5, 0.4706], ["C", 0.5, 0.8333, 0.4706], ["C", 0.5, 0.3333, 0.4706], ["C", 0.6667, 0.6667, 0.4706], ["C", 0.8333, 0.0, 0.4706], ["C", 0.6667, 0.1667, 0.4706], ["C", 0.8333, 0.5, 0.4706], ["C", 0.0, 0.8333, 0.4706], ["C", 0.0, 0.3333, 0.4706], ["Si", 0.1667, 0.6667, 0.4297], ["Si", 0.3333, 0.0, 0.4297], ["Si", 0.1667, 0.1667, 0.4297], ["Si", 0.3333, 0.5, 0.4297], ["Si", 0.5, 0.8333, 0.4297], ["Si", 0.5, 0.3333, 0.4297], ["Si", 0.6667, 0.6667, 0.4297], ["Si", 0.8333, 0.0, 0.4297], ["Si", 0.6667, 0.1667, 0.4297], ["Si", 0.8333, 0.5, 0.4297], ["Si", 0.0, 0.8333, 0.4297], ["Si", 0.0, 0.3333, 0.4297], ["C", 1.0, 0.5, 0.4162], ["C", 0.1667, 0.8333, 0.4162], ["C", 0.0, 0.0, 0.4162], ["C", 0.1667, 0.3333, 0.4162], ["C", 0.3333, 0.6667, 0.4162], ["C", 0.3333, 0.1667, 0.4162], ["C", 0.5, 0.5, 0.4162], ["C", 0.6667, 0.8333, 0.4162], ["C", 0.5, 1.0, 0.4162], ["C", 0.6667, 0.3333, 0.4162], ["C", 0.8333, 0.6667, 0.4162], ["C", 0.8333, 0.1667, 0.4162], ["Si", 1.0, 0.5, 0.3752], ["Si", 0.1667, 0.8333, 0.3752], ["Si", 0.0, 0.0, 0.3752], ["Si", 0.1667, 0.3333, 0.3752], ["Si", 0.3333, 0.6667, 0.3752], ["Si", 0.3333, 0.1667, 0.3752], ["Si", 0.5, 0.5, 0.3752], ["Si", 0.6667, 0.8333, 0.3752], ["Si", 0.5, 1.0, 0.3752], ["Si", 0.6667, 0.3333, 0.3752], ["Si", 0.8333, 0.6667, 0.3752], ["Si", 0.8333, 0.1667, 0.3752], ["C", 0.1667, 0.6667, 0.3616], ["C", 0.3333, 0.0, 0.3616], ["C", 0.1667, 0.1667, 0.3616], ["C", 0.3333, 0.5, 0.3616], ["C", 0.5, 0.8333, 0.3616], ["C", 0.5, 0.3333, 0.3616], ["C", 0.6667, 0.6667, 0.3616], ["C", 0.8333, 0.0, 0.3616], ["C", 0.6667, 0.1667, 0.3616], ["C", 0.8333, 0.5, 0.3616], ["C", 0.0, 0.8333, 0.3616], ["C", 0.0, 0.3333, 0.3616], ["H", 0.1667, 0.6667, 0.3384], ["H", 0.3333, 0.0, 0.3384], ["H", 0.1667, 0.1667, 0.3384], ["H", 0.3333, 0.5, 0.3384], ["H", 0.5, 0.8333, 0.3384], ["H", 0.5, 0.3333, 0.3384], ["H", 0.6667, 0.6667, 0.3384], ["H", 0.8333, 0.0, 0.3384], ["H", 0.6667, 0.1667, 0.3384], ["H", 0.8333, 0.5, 0.3384], ["H", 0.0, 0.8333, 0.3384], ["H", 0.0, 0.3333, 0.3384], ["Si", 0.0028, 0.5014, 0.9998], ["Si", 0.1677, 0.8355, 0.9994], ["Si", 0.9963, 0.9969, 0.9997], ["Si", 0.1658, 0.3322, 0.0013], ["Si", 0.3348, 0.669, 0.9986], ["Si", 0.3352, 0.1729, 0.9962], ["Si", 0.5065, 0.5021, 0.0006], ["Si", 0.6662, 0.8339, 0.0014], ["Si", 0.5004, 0.0001, 0.9984], ["Si", 0.6676, 0.3309, 0.0022], ["Si", 0.8386, 0.6675, 0.0009], ["Si", 0.8302, 0.1658, 0.0013], ["C", 0.1682, 0.6673, 0.0132], ["C", 0.3364, 0.0056, 0.012], ["C", 0.1653, 0.1649, 0.0126], ["C", 0.3358, 0.5008, 0.0125], ["C", 0.4993, 0.8336, 0.0133], ["C", 0.501, 0.3338, 0.0137], ["C", 0.6693, 0.6683, 0.0143], ["C", 0.8331, 0.0008, 0.0139], ["C", 0.6652, 0.1642, 0.0145], ["C", 0.8362, 0.4994, 0.0139], ["C", 0.001, 0.8351, 0.0143], ["C", 0.9998, 0.3335, 0.0137], ["Si", 0.167, 0.6667, 0.0541], ["Si", 0.3338, 0.0014, 0.0535], ["Si", 0.1665, 0.1656, 0.054], ["Si", 0.3341, 0.5005, 0.0541], ["Si", 0.4993, 0.8334, 0.0542], ["Si", 0.4993, 0.3326, 0.0544], ["Si", 0.6671, 0.6667, 0.0548], ["Si", 0.8336, 0.0003, 0.0547], ["Si", 0.6658, 0.1655, 0.0548], ["Si", 0.8344, 0.5003, 0.0547], ["Si", 0.0005, 0.8338, 0.0546], ["Si", 0.9998, 0.3334, 0.0547], ["C", 0.1667, 0.5, 0.068], ["C", 0.3333, 0.8333, 0.068], ["C", 0.1667, 1.0, 0.068], ["C", 0.3333, 0.3333, 0.068], ["C", 0.5, 0.6667, 0.068], ["C", 0.5, 0.1667, 0.068], ["C", 0.6667, 0.5, 0.068], ["C", 0.8333, 0.8333, 0.068], ["C", 0.6667, 1.0, 0.068], ["C", 0.8333, 0.3333, 0.068], ["C", 0.0, 0.6667, 0.068], ["C", 0.0, 0.1667, 0.068], ["Si", 0.1667, 0.5, 0.109], ["Si", 0.3333, 0.8333, 0.109], ["Si", 0.1667, 1.0, 0.109], ["Si", 0.3333, 0.3333, 0.109], ["Si", 0.5, 0.6667, 0.109], ["Si", 0.5, 0.1667, 0.109], ["Si", 0.6667, 0.5, 0.109], ["Si", 0.8333, 0.8333, 0.109], ["Si", 0.6667, 1.0, 0.109], ["Si", 0.8333, 0.3333, 0.109], ["Si", 0.0, 0.6667, 0.109], ["Si", 0.0, 0.1667, 0.109], ["C", 0.1667, 0.6667, 0.1227], ["C", 0.3333, 0.0, 0.1227], ["C", 0.1667, 0.1667, 0.1227], ["C", 0.3333, 0.5, 0.1227], ["C", 0.5, 0.8333, 0.1227], ["C", 0.5, 0.3333, 0.1227], ["C", 0.6667, 0.6667, 0.1227], ["C", 0.8333, 0.0, 0.1227], ["C", 0.6667, 0.1667, 0.1227], ["C", 0.8333, 0.5, 0.1227], ["C", 0.0, 0.8333, 0.1227], ["C", 0.0, 0.3333, 0.1227], ["Si", 0.1667, 0.6667, 0.1635], ["Si", 0.3333, 0.0, 0.1635], ["Si", 0.1667, 0.1667, 0.1635], ["Si", 0.3333, 0.5, 0.1635], ["Si", 0.5, 0.8333, 0.1635], ["Si", 0.5, 0.3333, 0.1635], ["Si", 0.6667, 0.6667, 0.1635], ["Si", 0.8333, 0.0, 0.1635], ["Si", 0.6667, 0.1667, 0.1635], ["Si", 0.8333, 0.5, 0.1635], ["Si", 0.0, 0.8333, 0.1635], ["Si", 0.0, 0.3333, 0.1635], ["C", 1.0, 0.5, 0.177], ["C", 0.1667, 0.8333, 0.177], ["C", 0.0, 0.0, 0.177], ["C", 0.1667, 0.3333, 0.177], ["C", 0.3333, 0.6667, 0.177], ["C", 0.3333, 0.1667, 0.177], ["C", 0.5, 0.5, 0.177], ["C", 0.6667, 0.8333, 0.177], ["C", 0.5, 1.0, 0.177], ["C", 0.6667, 0.3333, 0.177], ["C", 0.8333, 0.6667, 0.177], ["C", 0.8333, 0.1667, 0.177], ["Si", 1.0, 0.5, 0.218], ["Si", 0.1667, 0.8333, 0.218], ["Si", 0.0, 0.0, 0.218], ["Si", 0.1667, 0.3333, 0.218], ["Si", 0.3333, 0.6667, 0.218], ["Si", 0.3333, 0.1667, 0.218], ["Si", 0.5, 0.5, 0.218], ["Si", 0.6667, 0.8333, 0.218], ["Si", 0.5, 1.0, 0.218], ["Si", 0.6667, 0.3333, 0.218], ["Si", 0.8333, 0.6667, 0.218], ["Si", 0.8333, 0.1667, 0.218], ["C", 0.1667, 0.6667, 0.2317], ["C", 0.3333, 0.0, 0.2317], ["C", 0.1667, 0.1667, 0.2317], ["C", 0.3333, 0.5, 0.2317], ["C", 0.5, 0.8333, 0.2317], ["C", 0.5, 0.3333, 0.2317], ["C", 0.6667, 0.6667, 0.2317], ["C", 0.8333, 0.0, 0.2317], ["C", 0.6667, 0.1667, 0.2317], ["C", 0.8333, 0.5, 0.2317], ["C", 0.0, 0.8333, 0.2317], ["C", 0.0, 0.3333, 0.2317], ["H", 0.1667, 0.6667, 0.2549], ["H", 0.3333, 0.0, 0.2549], ["H", 0.1667, 0.1667, 0.2549], ["H", 0.3333, 0.5, 0.2549], ["H", 0.5, 0.8333, 0.2549], ["H", 0.5, 0.3333, 0.2549], ["H", 0.6667, 0.6667, 0.2549], ["H", 0.8333, 0.0, 0.2549], ["H", 0.6667, 0.1667, 0.2549], ["H", 0.8333, 0.5, 0.2549], ["H", 0.0, 0.8333, 0.2549], ["H", 0.0, 0.3333, 0.2549], ["N", 0.1661, 0.8415, 0.9633], ["Ga", 0.5444, 0.4346, 0.7788], ["Y", 0.0448, 0.135, 0.7515], ["O", 0.1593, 0.3339, 0.965], ["Y", 0.2098, 0.1641, 0.8574], ["O", 0.4532, 0.2347, 0.7304], ["Ga", 0.8965, 0.0926, 0.8966], ["N", 0.6895, 0.8899, 0.7477], ["O", 0.9967, 0.9993, 0.63], ["O", 0.1298, 0.9946, 0.7575], ["N", 0.3514, 0.4798, 0.913], ["O", 0.334, 0.6616, 0.6299], ["O", 0.6699, 0.8326, 0.966], ["Ga", 0.5074, 0.3488, 0.6449], ["Y", 0.6516, 0.1629, 0.933], ["O", 0.8155, 0.9773, 0.8583], ["N", 0.6673, 0.3336, 0.6319], ["N", 0.0483, 0.0518, 0.8966], ["Ga", 0.9937, 0.3203, 0.9482], ["N", 0.148, 0.4519, 0.7894], ["O", 0.3243, 0.862, 0.7769], ["Y", 0.2634, 0.9878, 0.721], ["N", 0.6625, 0.5646, 0.7476], ["Ga", 0.6969, 0.4955, 0.9483], ["O", 0.6595, 0.3948, 0.8014], ["N", 0.6392, 0.0018, 0.8118], ["O", 0.3101, 0.1632, 0.8156], ["O", 0.828, 0.6566, 0.6287], ["Y", 0.9726, 0.8258, 0.661], ["Y", 0.8957, 0.3706, 0.783], ["O", 0.9934, 0.5007, 0.6282], ["O", 0.9319, 0.6011, 0.6781], ["Ga", 0.3376, 0.3636, 0.9449], ["O", 0.0901, 0.8056, 0.9035], ["O", 0.771, 0.5713, 0.8617], ["O", 0.3996, 0.9957, 0.848], ["O", 0.6608, 0.8319, 0.628], ["Y", 0.5726, 0.5009, 0.8883], ["O", 0.8873, 0.8113, 0.7072], ["Ga", 0.5945, 0.1876, 0.7231], ["O", 0.1883, 0.0037, 0.6796], ["N", 0.0557, 0.8324, 0.8375], ["Ga", 0.8108, 0.8069, 0.946], ["O", 0.4732, 0.0086, 0.7043], ["O", 0.514, 0.0054, 0.9632], ["O", 0.9268, 0.4536, 0.8304], ["O", 0.1127, 0.5585, 0.8841], ["O", 0.8389, 0.1601, 0.6308], ["O", 0.3379, 0.6752, 0.9631], ["Ga", 0.8297, 0.4901, 0.6469], ["Y", 0.5134, 0.658, 0.6573], ["Y", 0.1728, 0.6906, 0.9331], ["Y", 0.8569, 0.4248, 0.8774], ["Y", 0.4687, 0.8047, 0.7196], ["N", 0.7319, 0.2041, 0.7508], ["Y", 0.1506, 0.4948, 0.8353], ["O", 0.3858, 0.8252, 0.9031], ["Y", 0.4633, 0.4416, 0.7177], ["N", 0.3432, 0.1831, 0.6309], ["Y", 0.5277, 0.2213, 0.8352], ["O", 0.6729, 0.3293, 0.9668], ["O", 0.012, 0.4939, 0.9633], ["O", 0.8282, 0.1764, 0.9654], ["Ga", 0.1661, 0.4128, 0.896], ["O", 0.4342, 0.2931, 0.868], ["O", 0.1756, 0.343, 0.6277], ["N", 0.7371, 0.7629, 0.8055], ["Y", 0.8854, 0.6212, 0.7249], ["Ga", 0.3111, 0.4513, 0.7747], ["O", 0.4765, 0.9966, 0.6307], ["Y", 0.2034, 0.951, 0.7994], ["Ga", 0.8779, 0.264, 0.7157], ["Y", 0.0321, 0.1954, 0.6576], ["O", 0.1606, 0.3327, 0.8595], ["O", 0.7308, 0.2596, 0.6922], ["Ga", 0.698, 0.7388, 0.766], ["O", 0.977, 0.9804, 0.9636], ["N", 0.3491, 0.588, 0.6953], ["Ga", 0.2925, 0.0044, 0.6461], ["O", 0.5198, 0.5021, 0.9642], ["N", 0.0129, 0.4378, 0.7347], ["Y", 0.1555, 0.004, 0.9345], ["N", 0.9385, 0.1228, 0.7073], ["O", 0.6755, 0.2078, 0.8705], ["N", 0.3305, 0.1934, 0.9591], ["N", 0.8412, 0.6656, 0.9639], ["Y", 0.4557, 0.7894, 0.8001], ["O", 0.058, 0.3905, 0.6787], ["O", 0.5567, 0.4657, 0.6772], ["Y", 0.1716, 0.6443, 0.7581], ["Y", 0.9118, 0.8203, 0.8777], ["Y", 0.5903, 0.9781, 0.8647], ["Ga", 0.7906, 0.9236, 0.71], ["Y", 0.1615, 0.6202, 0.6627], ["O", 0.2365, 0.341, 0.7373], ["Y", 0.2265, 0.8029, 0.8667], ["O", 0.4998, 0.4984, 0.625], ["O", 0.6842, 0.4051, 0.9136], ["O", 0.3993, 0.6468, 0.7595], ["Y", 0.5169, 0.7587, 0.9287], ["Y", 0.8578, 0.6335, 0.8164], ["O", 0.9103, 0.1148, 0.7893], ["Ga", 0.7943, 0.957, 0.8178], ["O", 0.1878, 0.7548, 0.7166], ["O", 0.3433, 0.7078, 0.8395], ["N", 0.7093, 0.7211, 0.9115], ["N", 0.9614, 0.293, 0.9086], ["Ga", 0.1727, 0.4492, 0.7121], ["N", 0.1581, 0.8199, 0.6333], ["O", 0.9614, 0.6151, 0.7735], ["Ga", 0.714, 0.0469, 0.7722], ["N", 0.6325, 0.8654, 0.6852], ["O", 0.6975, 0.0047, 0.9093], ["Y", 0.6494, 0.0617, 0.6622]]}, "definitions": "The barrier for holes is the channel's valence edge less the insulator's, and that for electrons is the insulator's conduction edge less the channel's. By our own rule, the glass's valence edge passes over one filled level for every 20 anions, which in oxides usually puts it 0.2 to 0.7 eV under the highest, and with nitrogen can put it further. Its conduction edge passes over up to as many empty levels that are spread over fewer than ten atoms.", "run_times": ["r²SCAN and HSE06 on the channel's crystal (8 atoms): 8 s on 16 vCPUs (Intel Xeon).", "melt, quench and vibrations of the glass with PET-MAD, 6 runs (115 atoms): 1,914 to 2,595 s each on 4 vCPUs (AMD EPYC).", "r²SCAN relaxation of the glass in the DFT code, 6 runs (115 atoms): 233 to 635 s each on 16 vCPUs (Intel Xeon).", "levels of the glass in the DFT code, once with HSE06 and twice with dielectric-dependent PBE0, 6 runs (115 atoms): 401 to 928 s each on 16 vCPUs (Intel Xeon).", "melt and quench of the insulator on the channel with PET-MAD, 10 runs (282 atoms): 1,161 to 1,772 s each on 16 vCPUs (AMD EPYC).", "r²SCAN relaxation of the stack in the DFT code, 10 runs (378 atoms): 266 to 667 s each on 16 vCPUs (Intel Xeon)."]}